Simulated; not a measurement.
{"formula": "NaCaPS4", "space_group": "P2_1/m", "property": "effective masses", "method": {"name": "r²SCAN without spin–orbit coupling or phonons, as the bare bands' conductivity masses, averaged over each edge's carriers at 300 K", "program": "The DFT code and BoltzTraP2 26.3.1", "known_error": "In our tests against HSE06 with spin–orbit coupling, r²SCAN's mean masses were 8% off for the electrons of 12 semiconductors and 13% off for the holes of nine, which were mostly too light."}, "notes": ["A carrier's mass is the harmonic mean over directions.", "The distance to the next band is the least at one k-point, among the states within 0.1 eV of the edge.", "Coordinates of k are in the reciprocal axes of the conventional cell.", "The remaining notes are on the crystal's structure and ground state.", "The gap in r²SCAN is typically 20 to 30% too narrow, by our tests."], "values": {"electron_mass_mₑ": 0.91, "electron_masses_by_direction_mₑ": {"along b": 0.56, "along [10−1]": 0.91, "at 12° from [101]": 2.6}, "electron_density_of_states_mass_mₑ": 1.1, "effective_density_of_conduction_states_at_300_K_per_cm3": 2.7e+19, "conduction_bottom_at": "zone-boundary point k = (0.5, 0, 0)", "distance_to_the_next_conduction_band_eV": 0.26, "hole_mass_mₑ": 1.4, "hole_masses_by_direction_mₑ": {"along b": 0.63, "at 9° from [10−1]": 3.1, "at 21° from [101]": 6.5}, "hole_density_of_states_mass_mₑ": 2.5, "effective_density_of_valence_states_at_300_K_per_cm3": 9.8e+19, "valence_top_at": "Γ", "distance_to_the_next_valence_band_eV": 0.08}, "structure": {"cell": {"a": 6.461, "b": 6.564, "c": 7.938, "beta": 105.6}, "sites": [["Na", "2e", 0.2316, 0.25, 0.052], ["Ca", "2e", 0.2309, 0.25, 0.553], ["P", "2e", 0.7759, 0.25, 0.6937], ["S", "2e", 0.5816, 0.25, 0.8559], ["S", "2e", 0.6107, 0.25, 0.4358], ["S", "4f", 0.0185, 0.5051, 0.2579]], "relaxed_in": "r²SCAN", "starting_structure": "a calculated one from the Alexandria database"}, "ground_state": {"method": "r²SCAN", "program": "dft", "energy_above_hull_meV_per_atom": 0, "magnetic_order": "none"}, "run_times": {"this_property": ["r²SCAN single point with band energies, 5 runs (14 atoms, 30 k-points): from 5 s (bands at 53 k-points) to 30 s (bands at 320 k-points) on 16 vCPUs, summing to 70 s.", "BoltzTraP2, band interpolation and Boltzmann transport (14 atoms, 7 bands, 509 irreducible k-points): 5 s on 4 vCPUs (AMD EPYC).", "Together these used 19 vCPU-minutes."]}}